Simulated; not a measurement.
{"formula": "FeRh3", "space_group": "I4/mmm", "property": "altermagnetism and spin splitting", "method": {"name": "r²SCAN", "program": "dft", "known_error": "Its classing of a given order agreed with a second analysis for all 137 antiferromagnets in our tests, so it is as sure as the calculated order and structure."}, "notes": ["The remaining notes are on the crystal's structure and ground state.", "r²SCAN puts the magnetic metals Cr, Fe and Co too low in energy beside many of their compounds, so one that has been made can seem unstable, most of all where that element is among its competing phases.", "r²SCAN can give a metal moments that are too large, or that the real one lacks, and can choose the wrong order."], "structure": {"cell": {"a": 3.779, "c": 15.119}, "sites": [["Fe", "4e", 0, 0, 0.1239], ["Rh", "4c", 0, 0.5, 0], ["Rh", "4d", 0, 0.5, 0.25], ["Rh", "4e", 0, 0, 0.3744]], "relaxed_in": "r²SCAN", "starting_structure": "a calculated one from the Alexandria database"}, "values": {"is_altermagnet": false, "largest_spin_moment_within_a_sphere_μB": 3.37}, "ground_state": {"method": "r²SCAN", "program": "dft", "energy_above_hull_meV_per_atom": 23, "magnetic_order": "antiferromagnetic"}, "notes_on_the_results": {"notes": ["In the calculated order, spins are parallel out to 3.78 Å, and opposed in all of the Fe–Fe pairs at 4.66 Å and in none at 5.32 Å. The real crystal's pattern can be another.", "It isn't an altermagnet, since a translation takes one spin's atoms to the other's, which makes the two spins' bands the same at every k-point. None of the orders that were searched is one."]}}